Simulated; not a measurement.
{"material": "Ca on GaN(10-10)", "family": "contacts to nitride semiconductors", "design": {"semiconductor": "GaN", "face": "(10-10)", "contact": "Ca"}, "name": "Ca on GaN(10-10)", "semiconductor": "GaN", "semiconductor_face": "(10-10)", "contact": "Ca", "contact_structure": "fcc", "contact_space_group": "Fm-3m", "spin": "none, so any magnetic order is left out", "terminating_element": null, "segregated_element": null, "method": "Periodic cells of alternating semiconductor and contact, each with two interfaces and its own orientation of the contact, which takes the strain. The learned potential PET-MAD chose each cell's endings and arrangement. Our DFT code then relaxed all but the semiconductor's middle in r²SCAN (PAW, 480 eV). A barrier joins r²SCAN's Fermi level to the bulk's HSE06 band edges through the electrostatic potential in that middle, with spin–orbit coupling in the valence edge. It and the interface energy are means of the cell's two interfaces. The interface energy is against the bulk semiconductor and the strained contact, whose strain energy is the learned potential's, at the chemical potentials given, which are in the middle of any range that is left free, and against the pure element for any added atoms. That with no reservoir has each cell at the potentials that favour it least, of those that the two crystals allow. A relaxation has settled once its forces are under 0.12 eV/Å and the next step promises under 0.03 eV, or once they are under 0.35 eV/Å and two steps have gained under 0.03 eV.", "check_against_measurements": {"summary": "This method failed its comparison with measurements on such contacts. Against published electron barriers of 13 contacts on GaN and AlN, it was 1.16 eV off (root mean square), though studies of n-type and p-type layers differ by more than that among themselves. Within one study, the difference between two contacts was 1.00 eV off, which is worse than the 0.42 eV of predicting none. AlGaN₂, BN, most compounds and interface energies are unchecked. That comparison came before the search was made to favour stoichiometric faces, and a rerun of most of its cases was still worse than predicting none. The calculated gaps of GaN and AlN are 3.15 and 5.61 eV, against a measured 3.43 (Liu et al., MRS Proceedings) and 6.02 (Physical Review B 82, 075208, 2010). So these values are this method's, and aren't known to be a real contact's.", "properties": {}}, "notes": ["every interface is clean and at 0 K; the search lets the outer 3 to 4 Å of each crystal mix, which for a reactive metal can take up most or all of the contact, as that may be only 11 Å thick", "the search is short and can miss the lowest arrangement, and the barriers have no image lowering or band bending", "the k-mesh is shifted to leave out the zone's centre, so states at a band's very edge aren't sampled; a negative barrier means that the Fermi level lies in the band, and its size is rough", "VASP supplied the band edges' small steps from the k-mesh to the true extrema, and the spin–orbit shift", "in choosing the cells, any more or less N than a stoichiometric face has was priced at whichever end of the semiconductor's range of chemical potentials favours it least"], "caution": "Some of these results are doubtful; see the notes after them.", "electron_barrier_eV": 1.31, "hole_barrier_eV": 1.84, "hse06_band_gap_eV": 3.15, "interface_energy_J_per_m2": -0.25, "interface_energy_with_no_reservoir_J_per_m2": -0.25, "values_are": "means over the cells", "cells_without_a_result": 0, "barrier_standard_error_eV": 0.27, "barrier_standard_error_is": "from the 0.27 eV by which such a contact's cells usually scatter", "chemical_potentials_against_the_elements_eV": {"Ga": -0.65, "N": -0.65, "Ca": 0.0}, "cells": [{"contact_face": "(111)", "contact_strains_percent": [5.5, -6.5], "area_angstrom2": 66.2, "formula": "Ca25Ga64N64", "electron_barrier_eV": 1.31, "hole_barrier_eV": 1.84, "interface_energy_J_per_m2": -0.25, "k_mesh": [4, 4, 1], "largest_force_eV_per_angstrom": 0.18, "relaxation_settled": true, "thickest_mixed_layer_angstrom": 2.3, "contact_atoms": 25, "contact_atoms_over_3.6_angstrom_from_the_semiconductors": 9, "structure_from_the_learned_potential": {"lattice_angstrom": [[-6.377, 0.0, 0.0], [-3.188, -10.388, 0.0], [-3.2, -3.854, 36.928]], "species": ["Ga", "Ca", "Ca", "Ca", "Ca", "Ca", "N", "Ga", "Ga", "N", "N", "N", "Ga", "N", "N", "N", "N", "Ga", "Ga", "Ga", "Ga", "Ga", "Ga", "N", "N", "N", "N", "Ga", "Ga", "N", "N", "N", "N", "Ga", "Ga", "Ga", "Ga", "Ga", "N", "Ga", "N", "Ga", "N", "Ga", "N", "Ga", "N", "Ga", "N", "Ga", "N", "Ga", "N", "Ga", "N", "Ga", "N", "Ga", "N", "Ga", "N", "Ga", "N", "Ga", "N", "Ga", "N", "Ga", "N", "Ga", "N", "Ga", "N", "Ga", "N", "Ga", "N", "Ga", "N", "Ga", "N", "Ga", "N", "Ga", "N", "Ga", "N", "Ga", "N", "Ga", "N", "Ga", "N", "Ga", "N", "Ga", "N", "Ga", "N", "Ga", "N", "Ga", "Ga", "Ga", "Ga", "N", "N", "N", "N", "Ga", "Ga", "N", "N", "N", "N", "Ga", "Ga", "Ga", "Ga", "Ga", "Ga", "N", "N", "N", "N", "Ga", "N", "N", "N", "Ga", "Ga", "N", "Ca", "Ca", "Ca", "Ca", "Ca", "Ga", "Ca", "Ca", "Ca", "Ca", "Ca", "Ca", "Ca", "Ca", "Ca", "Ca", "Ca", "Ca", "Ca", "Ca", "Ca"], "cartesian_positions_angstrom": [[-4.791, -10.007, -12.972], [-3.223, -7.243, -11.994], [-6.337, -7.262, -11.99], [-3.111, -2.608, -12.0], [-6.424, -2.713, -11.995], [-7.984, -10.265, -10.613], [-4.781, -2.288, -10.371], [-7.97, -5.19, -10.308], [-1.602, -0.009, -10.228], [-7.974, -7.267, -10.23], [-4.785, -7.075, -10.194], [-1.593, -2.041, -10.204], [-4.783, -5.225, -9.779], [-6.301, -9.743, -9.206], [-3.283, -9.74, -9.205], [-6.439, -4.571, -9.187], [-3.124, -4.578, -9.186], [-3.195, -2.595, -9.181], [-3.194, -7.842, -9.15], [-6.369, -2.586, -9.179], [-6.377, -7.844, -9.148], [-3.178, 0.009, -7.396], [-0.014, 0.011, -7.395], [-3.196, -1.96, -7.377], [-6.369, -1.957, -7.375], [-3.188, -7.155, -7.353], [-6.379, -7.153, -7.353], [-6.408, -5.209, -7.306], [-3.156, -5.211, -7.305], [-4.782, -4.556, -6.456], [-7.973, -9.761, -6.462], [-4.785, -9.762, -6.424], [-1.594, -4.54, -6.413], [-1.594, -2.58, -6.44], [-4.782, -2.592, -6.435], [-4.783, -7.815, -6.422], [-7.972, -7.816, -6.424], [-1.594, -5.196, -4.572], [-7.971, -7.15, -4.605], [-4.782, -5.193, -4.591], [-4.783, -7.145, -4.604], [-7.971, -10.386, -4.604], [-4.783, -1.958, -4.607], [-4.782, -10.388, -4.59], [-1.594, -1.958, -4.607], [-3.188, -7.789, -3.682], [-3.188, -9.746, -3.682], [-6.377, -7.789, -3.682], [-6.377, -9.746, -3.682], [-6.377, -2.595, -3.682], [-6.377, -4.552, -3.682], [-3.188, -2.595, -3.682], [-3.188, -4.552, -3.682], [-6.377, -5.192, -1.841], [-6.377, -7.148, -1.841], [-3.188, -5.192, -1.841], [-3.188, -7.148, -1.841], [-6.377, -10.386, -1.841], [-3.188, -1.955, -1.841], [-3.188, -10.386, -1.841], [-6.377, -1.955, -1.841], [-7.971, -7.789, -0.92], [-7.971, -9.746, -0.92], [-4.783, -7.789, -0.92], [-4.783, -9.746, -0.92], [-4.783, -2.595, -0.92], [-4.783, -4.552, -0.92], [-1.594, -2.595, -0.92], [-1.594, -4.552, -0.92], [-4.783, -5.192, 0.92], [-4.783, -7.148, 0.92], [-1.594, -5.192, 0.92], [-7.971, -7.148, 0.92], [-4.783, -10.386, 0.92], [-1.594, -1.955, 0.92], [-7.971, -10.386, 0.92], [-4.783, -1.955, 0.92], [-6.377, -7.789, 1.841], [-6.377, -9.746, 1.841], [-3.188, -7.789, 1.841], [-3.188, -9.746, 1.841], [-3.188, -2.595, 1.841], [-3.188, -4.552, 1.841], [-6.377, -2.595, 1.841], [-6.377, -4.552, 1.841], [-3.188, -5.192, 3.682], [-3.188, -7.148, 3.682], [-6.377, -5.192, 3.682], [-6.377, -7.148, 3.682], [-3.188, -10.386, 3.682], [-6.377, -1.955, 3.682], [-6.377, -10.386, 3.682], [-3.188, -1.955, 3.682], [-4.782, -7.787, 4.592], [-4.783, -9.744, 4.602], [-7.971, -7.784, 4.606], [-7.972, -9.745, 4.601], [-1.594, -2.598, 4.573], [-1.595, -4.552, 4.61], [-4.782, -2.595, 4.591], [-4.783, -4.548, 4.609], [-4.782, -5.21, 6.434], [-7.972, -5.211, 6.436], [-4.784, 0.012, 6.425], [-1.594, 0.023, 6.431], [-1.595, -1.938, 6.411], [-4.781, -7.156, 6.424], [-7.971, -7.155, 6.462], [-4.783, -1.953, 6.452], [-6.408, -2.608, 7.302], [-3.158, -2.606, 7.305], [-6.379, -4.551, 7.371], [-3.188, -4.549, 7.372], [-6.386, -9.735, 7.356], [-3.181, -9.738, 7.36], [-6.363, -7.766, 7.395], [-3.199, -7.769, 7.398], [-3.189, -5.232, 9.179], [-6.374, -5.232, 9.178], [-3.202, 0.02, 9.151], [-6.37, 0.009, 9.156], [-6.44, -1.971, 9.171], [-3.13, -1.965, 9.179], [-6.286, -7.131, 9.207], [-3.272, -7.131, 9.209], [-4.786, -2.618, 9.78], [-4.788, -9.83, 10.168], [-4.784, -4.464, 10.231], [-1.594, -4.662, 10.266], [-4.778, -7.803, 10.225], [-1.592, -2.563, 10.316], [-7.977, -10.061, 10.343], [-7.962, -7.646, 10.619], [-3.128, -0.125, 11.937], [-3.274, -10.394, 11.956], [-3.219, -4.582, 12.046], [-6.352, -4.582, 12.045], [-4.778, -7.515, 12.976], [-4.793, -5.671, 15.43], [-1.614, -3.306, 15.46], [-4.805, -1.551, 15.091], [-4.804, -9.604, 15.432], [-7.983, -7.56, 14.624], [-4.766, -7.637, 18.677], [-7.958, -5.497, 18.476], [-4.772, -3.366, 18.304], [-1.581, -1.352, 18.846], [-7.959, -9.619, 18.126], [-11.132, -9.413, 21.979], [-7.943, -7.691, 21.494], [-4.747, -5.322, 21.526], [-7.933, -3.45, 22.341], [-4.756, -1.366, 21.509]]}, "structure_relaxed_in_r2scan": {"lattice_angstrom": [[-6.377, 0.0, 0.0], [-3.188, -10.388, 0.0], [-3.227, -3.916, 36.87]], "species": ["Ga", "Ca", "Ca", "Ca", "Ca", "Ca", "N", "Ga", "Ga", "N", "N", "N", "Ga", "N", "N", "N", "N", "Ga", "Ga", "Ga", "Ga", "Ga", "Ga", "N", "N", "N", "N", "Ga", "Ga", "N", "N", "N", "N", "Ga", "Ga", "Ga", "Ga", "Ga", "N", "Ga", "N", "Ga", "N", "Ga", "N", "Ga", "N", "Ga", "N", "Ga", "N", "Ga", "N", "Ga", "N", "Ga", "N", "Ga", "N", "Ga", "N", "Ga", "N", "Ga", "N", "Ga", "N", "Ga", "N", "Ga", "N", "Ga", "N", "Ga", "N", "Ga", "N", "Ga", "N", "Ga", "N", "Ga", "N", "Ga", "N", "Ga", "N", "Ga", "N", "Ga", "N", "Ga", "N", "Ga", "N", "Ga", "N", "Ga", "N", "Ga", "N", "Ga", "Ga", "Ga", "Ga", "N", "N", "N", "N", "Ga", "Ga", "N", "N", "N", "N", "Ga", "Ga", "Ga", "Ga", "Ga", "Ga", "N", "N", "N", "N", "Ga", "N", "N", "N", "Ga", "Ga", "N", "Ca", "Ca", "Ca", "Ca", "Ca", "Ga", "Ca", "Ca", "Ca", "Ca", "Ca", "Ca", "Ca", "Ca", "Ca", "Ca", "Ca", "Ca", "Ca", "Ca", "Ca"], "cartesian_positions_angstrom": [[-4.804, -9.914, -12.899], [-3.234, -7.092, -11.944], [-6.33, -7.1, -11.935], [-3.14, -2.712, -11.96], [-6.389, -2.838, -11.94], [-7.981, -10.218, -10.605], [-4.777, -2.219, -10.332], [-7.972, -5.169, -10.241], [-1.6, -0.018, -10.216], [-7.974, -7.272, -10.219], [-4.783, -7.097, -10.16], [-1.589, -2.042, -10.207], [-4.777, -5.128, -10.073], [-6.297, -9.737, -9.191], [-3.28, -9.738, -9.19], [-6.406, -4.553, -9.199], [-3.155, -4.561, -9.191], [-3.196, -2.583, -9.171], [-3.215, -7.829, -9.149], [-6.362, -2.571, -9.169], [-6.355, -7.829, -9.148], [-3.176, 0.018, -7.392], [-0.015, 0.02, -7.39], [-3.193, -1.948, -7.357], [-6.37, -1.946, -7.354], [-3.187, -7.146, -7.341], [-6.379, -7.143, -7.342], [-6.385, -5.198, -7.352], [-3.178, -5.201, -7.348], [-4.782, -4.548, -6.448], [-7.972, -9.749, -6.454], [-4.784, -9.75, -6.416], [-1.593, -4.545, -6.435], [-1.594, -2.589, -6.44], [-4.781, -2.59, -6.433], [-4.784, -7.804, -6.425], [-7.971, -7.802, -6.43], [-1.594, -5.192, -4.596], [-7.971, -7.146, -4.598], [-4.783, -5.191, -4.601], [-4.783, -7.144, -4.596], [-7.971, -10.382, -4.611], [-4.782, -1.953, -4.598], [-4.783, -10.387, -4.596], [-1.594, -1.957, -4.601], [-3.188, -7.789, -3.682], [-3.188, -9.746, -3.682], [-6.377, -7.789, -3.682], [-6.377, -9.746, -3.682], [-6.377, -2.595, -3.682], [-6.377, -4.552, -3.682], [-3.188, -2.595, -3.682], [-3.188, -4.552, -3.682], [-6.377, -5.192, -1.841], [-6.377, -7.148, -1.841], [-3.188, -5.192, -1.841], [-3.188, -7.148, -1.841], [-6.377, -10.386, -1.841], [-3.188, -1.955, -1.841], [-3.188, -10.386, -1.841], [-6.377, -1.955, -1.841], [-7.971, -7.789, -0.92], [-7.971, -9.746, -0.92], [-4.783, -7.789, -0.92], [-4.783, -9.746, -0.92], [-4.783, -2.595, -0.92], [-4.783, -4.552, -0.92], [-1.594, -2.595, -0.92], [-1.594, -4.552, -0.92], [-4.783, -5.192, 0.92], [-4.783, -7.148, 0.92], [-1.594, -5.192, 0.92], [-7.971, -7.148, 0.92], [-4.783, -10.386, 0.92], [-1.594, -1.955, 0.92], [-7.971, -10.386, 0.92], [-4.783, -1.955, 0.92], [-6.377, -7.789, 1.841], [-6.377, -9.746, 1.841], [-3.188, -7.789, 1.841], [-3.188, -9.746, 1.841], [-3.188, -2.595, 1.841], [-3.188, -4.552, 1.841], [-6.377, -2.595, 1.841], [-6.377, -4.552, 1.841], [-3.188, -5.192, 3.682], [-3.188, -7.148, 3.682], [-6.377, -5.192, 3.682], [-6.377, -7.148, 3.682], [-3.188, -10.386, 3.682], [-6.377, -1.955, 3.682], [-6.377, -10.386, 3.682], [-3.188, -1.955, 3.682], [-4.782, -7.789, 4.597], [-4.782, -9.747, 4.595], [-7.971, -7.783, 4.612], [-7.971, -9.742, 4.59], [-1.594, -2.597, 4.597], [-1.594, -4.551, 4.604], [-4.782, -2.596, 4.601], [-4.782, -4.549, 4.601], [-4.782, -5.208, 6.436], [-7.97, -5.204, 6.442], [-4.782, 0.006, 6.419], [-1.593, 0.006, 6.43], [-1.594, -1.952, 6.438], [-4.781, -7.152, 6.416], [-7.97, -7.15, 6.454], [-4.782, -1.953, 6.446], [-6.382, -2.608, 7.351], [-3.182, -2.607, 7.354], [-6.376, -4.553, 7.36], [-3.187, -4.551, 7.36], [-6.382, -9.734, 7.333], [-3.182, -9.735, 7.334], [-6.363, -7.767, 7.391], [-3.2, -7.768, 7.392], [-3.219, -5.23, 9.178], [-6.342, -5.23, 9.18], [-3.207, 0.018, 9.136], [-6.356, 0.012, 9.136], [-6.396, -1.967, 9.19], [-3.168, -1.964, 9.197], [-6.284, -7.141, 9.193], [-3.273, -7.141, 9.193], [-4.783, -2.527, 10.123], [-4.782, -9.848, 10.161], [-4.781, -4.51, 10.204], [-1.592, -4.674, 10.254], [-4.779, -7.831, 10.206], [-1.591, -2.573, 10.211], [-7.971, -9.995, 10.294], [-7.965, -7.612, 10.605], [-3.153, -0.212, 11.883], [-3.234, -10.549, 11.889], [-3.225, -4.471, 11.996], [-6.343, -4.442, 11.999], [-4.778, -7.515, 12.916], [-4.801, -5.703, 15.411], [-1.612, -3.216, 15.442], [-4.802, -1.496, 14.99], [-4.81, -9.585, 15.385], [-7.994, -7.557, 14.559], [-4.797, -7.656, 18.689], [-7.978, -5.469, 18.427], [-4.789, -3.335, 18.258], [-1.53, -1.288, 18.824], [-7.992, -9.652, 18.033], [-11.16, -9.396, 22.013], [-7.967, -7.686, 21.441], [-4.776, -5.298, 21.518], [-7.953, -3.458, 22.292], [-4.782, -1.372, 21.504]]}}], "notes_on_the_results": {"notes": ["in its cell the two crystals have mixed, so the interface isn't abrupt: the barrier there is that of the mixed layer found, and not of the contact's own crystal and face, and the interface energy includes the heat of that reaction, as far as this thin cell and short search let it go"]}, "run_times": ["structure search with the learned potential PET-MAD (153 atoms): 760 s on 16 vCPUs (AMD EPYC).", "r²SCAN relaxation in our DFT code (153 atoms): 306 s on 16 vCPUs (AMD EPYC).", "r²SCAN single point in our DFT code (153 atoms): 865 s on 16 vCPUs (AMD EPYC)."]}